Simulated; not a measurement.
{"property": "adsorption energy", "adsorbate": "WF6", "adsorbate_name": "tungsten hexafluoride", "adsorbate_formula": "F6W", "surface": "bare Pd(111)", "series": ["Adsorption of compounds of W on bare Pd(111), changing the ligands", "Adsorption of the compounds MF6 on bare Pd(111), changing the central atom M", "Adsorption of WF6 on the close-packed faces of bare metals, changing the metal"], "definition": "The energy of the slab with one adsorbate, less those of the relaxed clean slab and the free adsorbate, so that a negative one means binding. It has no zero-point, thermal or spin–orbit term.", "method": "Plane-wave PAW DFT, with a dipole correction and Gaussian smearing of 0.2 eV, extrapolated to none. r²SCAN+rVV10 relaxed the slabs at a cutoff of 570 eV with a shifted 2×2 mesh, and their energies are single points with a shifted 3×3 mesh. rev-vdW-DF2 and vdW-DF2 each relaxed the lowest structure and its references again, with no search of its own (so a looser form may be lower in it) and with the slab scaled to its own lattice, at 510 eV (570 for vdW-DF2). The free adsorbate is in a box, at Γ with 0.01 eV of smearing. The DFT code's cutoffs are the middle of a smooth edge, and its single points have its search for lower electronic states. The slab's runs have no spin, though r²SCAN+rVV10 would lower the clean one's free energy at this smearing by 0.43 eV by making it magnetic, which is probably an artefact.", "slab": "The slab was cut from the bulk crystal, with 4 atomic layers. The lowest 2 are held at the bulk's places. Its cell has 64 Pd, and one adsorbate on one side, which is 0.95 per nm².", "search": "The learned potential PET-MAD with D3 and another learned potential proposed poses from 240 starts and 48 further moves. DFT took a few steps in 10 trials, and went on to relax 3. The search was for the whole molecule, and didn't look for its reactions, whose products may lie much lower. Starts were put in contact, so a barrier may lie between the gas and a structure here.", "known_errors": "Against 16 measured energies of NH₃ and small organic molecules on Cu, Ag, Au and Pt, r²SCAN+rVV10 failed our check. It missed them by 0.22 eV on average (31% of their mean), always binding too strongly, and changes between like cases by 0.22 eV (42%). The other methods' errors in the energies were 11% in rev-vdW-DF2, 34% in vdW-DF2 and 55% in RPBE (4 cases). None of those adsorbates had F or W. Against the RPA on its own structures, on Cu, Ru, Mo and TiN, r²SCAN+rVV10 bound molecules more strongly by 0.42 eV on average (44%, in 38 cases), and atoms and radicals by 0.45 eV (12%, in 17). rev-vdW-DF2 did so by 21% and 13%. In 70 random cases, two searches that were at least as thorough as this one differed by over 0.05 eV in five (by up to 1.2 eV, or about 50%), and in a sixth only one of them found a minimum with the molecule whole. So a lower structure is missed in a few per cent or more. In 25 cases, 1.3 to 2 times the area moved the energy by 0.02 eV on average (1%), and 0.19 at most. On ten metallic faces two more held layers moved CO's and O's energies by 0.06 eV on average (2%), and by 0.13 at most.", "adsorption_energy_eV": {"r²SCAN+rVV10": -0.56, "rev-vdW-DF2": -0.33, "vdW-DF2": -0.43}, "agreement": "The 3 functionals agree on the sign. They span 0.23 eV, or 41% of r²SCAN+rVV10's value.", "log10_of_the_desorption_rate_per_s": {"about": "Only an estimate, which takes the binding energy for the barrier. Its prefactor of 1e16 per second is assumed, and could be off by two or three powers of ten. Each 0.1 eV of error in the energy is about another, and r²SCAN+rVV10 mostly binds too strongly, so the true rate is probably higher, and may lie outside the range. A reaction may come first.", "150 °C": {"r²SCAN+rVV10": 9, "range_over_the_functionals": [9, 12]}, "300 °C": {"r²SCAN+rVV10": 11, "range_over_the_functionals": [11, 13]}}, "in_r²SCAN+rVV10": {"geometry": {"about": "A bond here is a distance within 0.4 Å of the sum of two covalent radii, or 0.3 Å with H, and a partial one within about 0.7 Å.", "binding": "Its F is near enough to the surface's Pd for a long or partial bond.", "bonds_to_the_surface": {"adsorbate F (which had bonds to 1 W) to surface Pd": {"ang": [2.61], "bond_index_ICOBI": [0.03]}}, "height_of_its_lowest_F_over_the_outermost_Pd_ang": 2.61, "its_most_changed_bonds_free_and_adsorbed_ang": {"W–F": [[1.838, 1.862], [1.838, 1.862], [1.838, 1.862], [1.838, 1.84]]}, "largest_move_in_the_slab_but_for_H_ang": {"Pd": 0.02}, "shortest_distance_to_its_periodic_images_ang": 8.38}, "parts_of_the_energy_eV": {"straining_the_slab": 0.0, "straining_the_adsorbate": 0.04, "joining_the_two_in_those_shapes": -0.6}, "rVV10's_term_within_the_whole_eV": -0.33, "bader_charges_e": {"net_on_the_adsorbate's_atoms": -0.25, "at_its_closest_bonds_before_and_after": {"adsorbate F (which had bonds to 1 W)": [-0.58, -0.63], "surface Pd": [-0.03, 0.03]}}, "dipole_of_the_free_adsorbate_debye": 0.0, "work_function_clean_and_covered_eV": [5.33, 5.49], "d_band_centre_of_the_clean_site_from_the_fermi_level_eV": {"Pd": -1.82}, "other_relaxed_structures": [{"binding": "Its W is bonded to 1 Pd of the surface.", "closest_bonds": ["adsorbate W (which had bonds to 6 F) to surface Pd, 2.86 Å"], "energy_from_the_same_zero_eV": -0.31}], "structure": {"about": "In Å, from the slab's nearest atom, with z along the outward normal.", "cell_ang": [[11.004, 0.0, 0.0], [-5.502, 9.529, 0.0], [0.0, 0.0, 28.0]], "adsorbate": ["W 1.38 0.80 3.71", "F 0.09 0.04 2.61", "F 2.69 1.56 4.76", "F 2.69 0.06 2.61", "F 1.39 -0.71 4.76", "F 1.38 2.30 2.61", "F 0.06 1.55 4.75"], "nearest_atoms_of_the_slab": ["Pd 0.00 0.00 0.00", "Pd 1.39 2.40 0.00", "Pd 2.77 0.00 0.00", "Pd 1.39 -2.38 -0.01", "Pd -1.37 2.39 -0.01", "Pd 4.14 2.39 -0.01", "Pd -1.37 -2.38 -0.01", "Pd 0.01 4.78 -0.01", "Pd 5.52 0.01 0.00", "Pd -2.75 0.01 0.00", "Pd 4.14 -2.38 0.00", "Pd 2.76 4.78 -0.01"]}}, "as_the_other_functionals_relaxed_it": {"rev-vdW-DF2": {"lattice_longer_by_percent": 0.6, "binding": "No atom of it is within bonding distance of the surface, and it has no ordinary hydrogen bond.", "distance_from_its_F_to_Pd_ang": 2.79}, "vdW-DF2": {"lattice_longer_by_percent": 5.1, "binding": "No atom of it is within bonding distance of the surface, and it has no ordinary hydrogen bond.", "distance_from_its_F_to_Pd_ang": 2.8}}, "orbital_levels_from_the_vacuum_eV": {"about": "An empty level within 1.2 eV of the vacuum is left out.", "r²SCAN+rVV10": {"free_adsorbate": {"highest_filled": -11.17, "lowest_empty": -5.23}}}, "runs_below": "They are those on the slab with its adsorbate, and any that ran out of memory. The references' had like inputs, and are left out with their warnings. The first steps were stopped after six on purpose, which the DFT code can call a failure.", "run_times": ["relaxations with a learned potential, and not DFT (71 atoms): 23 s on one shared H100.", "search for poses with the learned potential PET-MAD-S 1.6.0 and D3 (71 atoms): 680 s on 16 vCPUs (AMD EPYC).", "r²SCAN+rVV10 first steps from several poses in the DFT code, 3 runs (71 atoms): 383 to 947 s each on 8 vCPUs (AMD EPYC).", "r²SCAN+rVV10 relaxation, 3 runs (71 atoms): 76 to 373 s each on 8 vCPUs (AMD EPYC).", "run in the DFT code that needed more memory: 371 s on 8 vCPUs (AMD EPYC).", "r²SCAN+rVV10 single point (71 atoms): 346 s on 16 vCPUs (AMD EPYC).", "r²SCAN+rVV10 single point (71 atoms): 296 s on 8 vCPUs (AMD EPYC).", "rev-vdW-DF2 relaxation (71 atoms): 401 s on 8 vCPUs (Intel Xeon).", "rev-vdW-DF2 single point (71 atoms): 88 s on 8 vCPUs (AMD EPYC).", "vdW-DF2 relaxation (71 atoms): 209 s on 8 vCPUs (AMD EPYC).", "vdW-DF2 single point (71 atoms): 163 s on 16 vCPUs (Intel Xeon)."]}